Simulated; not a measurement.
{"formula": "BaCrO3", "space_group": "P6_3/mmc", "property": "plasma frequency and Fermi velocity", "method": {"name": "r²SCAN+U (U = 1 eV on Cr)", "program": "The DFT code and BoltzTraP2 26.3.1", "known_error": "In our tests on 28 metals, its plasma frequencies missed the measured ones by 13% in the median and were mostly too high, most of all in the magnets Fe and FeSn, at 1.7 and 2.6 times the measured."}, "notes": ["BoltzTraP2 interpolated the bands from 448 irreducible k-points. The sums over the Fermi surface are at 300 K, without spin–orbit coupling. The plasma frequency is Drude's, unscreened. All electrons are taken to have one mean free path λ, which isn't calculated. Correlations that make electrons heavier are left out.", "These figures depend on the U, and this method can leave a real Mott insulator metallic.", "These are the figures of the magnetic order that is given, and can change much with that order.", "The remaining notes are on the crystal's structure and ground state.", "r²SCAN+U can choose the wrong magnetic order, or give one to a crystal that really has none."], "caution": "The crystal's structure or ground state is in some doubt; see the notes after the results.", "structure": {"cell": {"a": 5.658, "c": 9.267}, "sites": [["Ba", "2a", 0, 0, 0], ["Ba", "2c", "1/3", "2/3", 0.25], ["Cr", "4f", "1/3", "2/3", 0.6104], ["O", "6g", 0.5, 0, 0], ["O", "6h", 0.8126, 0.6252, 0.25]], "relaxed_in": "r²SCAN+U (U = 1 eV on Cr)", "starting_structure": "a calculated one from the Materials Project"}, "values": {"plasma_frequency_eV": 1.4, "rms_fermi_velocity_1e5_m_per_s": 1.26, "resistivity_times_mean_free_path_1e-16_ohm_m2": 35.3, "lowest_plasma_frequency_eV": 1.22, "highest_plasma_frequency_eV": 1.71, "resistivity_times_mean_free_path_along_best_axis_1e-16_ohm_m2": 27.5, "resistivity_times_mean_free_path_along_worst_axis_1e-16_ohm_m2": 41.1, "spin_polarisation_of_current_percent": 100}, "ground_state": {"method": "r²SCAN+U", "program": "dft", "energy_above_hull_meV_per_atom": 64, "magnetic_order": "ferromagnetic"}, "notes_on_the_results": {"notes": ["The plasma frequency is 1.22 eV in the ab plane and 1.71 along c, with a root mean square of 1.40.", "The resistivity times λ is 41.1 × 10⁻¹⁶ Ω m² in the ab plane and 27.5 along c, with a harmonic mean of 35.3.", "The mean plasma frequency is 1.40 eV for the majority spin and 0.00 eV for the minority spin, which add in squares. In these sums the two spins have 0.61 and 0.00 states per eV and atom. With one relaxation time, the current's spin polarisation is 100%, in favour of the majority spin.", "The remaining notes are on the crystal's structure and ground state.", "The Cr ions lie on a symmetry axis and, by a rough count from the net moment, may have their d level partly filled. Uniform strains that split it led to no clearly lower state, but no run started from a Jahn–Teller distortion that alternates from ion to ion. So r²SCAN+U could have missed a gap that needs such a distortion, or an order of the orbitals or charges.", "The crystal comes out as a metal with its U, which suits insulators: a U favours moments, and an order of charges or orbitals that would open a gap can be missed."]}, "run_times": {"this_property": ["r²SCAN+U single point with band energies, 7 runs (20 atoms, 486 k-points, spin-polarised): from 29 s (bands at 30 k-points) to 62 s (bands at 320 k-points) on 16 vCPUs (AMD EPYC), summing to 5.3 min.", "BoltzTraP2, band interpolation and Boltzmann transport, 4 runs (20 atoms): from 3 s (8 bands, 30 irreducible k-points) to 4 s (9 bands, 448 irreducible k-points) on 4 vCPUs (AMD EPYC), summing to 15 s.", "Together these used 85 vCPU-minutes."]}}